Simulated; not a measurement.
{"formula": "Rb3Bi2PaO9", "space_group": "P-3m1", "property": "band gap", "method": {"name": "HSE06, without phonons or spin–orbit coupling, but for the values that name the coupling", "program": "dft", "known_error": "In our three tests on gaps that end in an empty f level, HSE06 without spin–orbit coupling lay 0 to 1.1 eV above the measured optical gap."}, "notes": ["The change that spin–orbit coupling makes to the gap is from HSE06 made self-consistent with it.", "The remaining notes are on the crystal's structure and ground state.", "Few compounds of Pa have been made, so a missing competing phase is likelier than usual.", "The ground state's two gaps alone don't show whether spin–orbit coupling has inverted the bands."], "values": {"band_gap_eV": 0.93, "gap_type": "indirect", "valence_top_at": "K", "conduction_bottom_at": "Γ", "least_direct_gap_eV": 0.98, "least_direct_gap_at": "Γ", "band_gap_with_spin_orbit_eV": 0.74, "gap_type_with_spin_orbit": "direct, or nearly so", "least_direct_gap_with_spin_orbit_eV": 0.74}, "structure": {"cell": {"a": 6.032, "c": 7.409}, "sites": [["Rb", "1a", 0, 0, 0], ["Rb", "2d", "1/3", "2/3", 0.3276], ["Bi", "2d", "1/3", "2/3", 0.8364], ["Pa", "1b", 0, 0, 0.5], ["O", "3e", 0.5, 0, 0], ["O", "6i", 0.1683, 0.8317, 0.6695]], "relaxed_in": "r²SCAN", "starting_structure": "a calculated one from the Alexandria database"}, "ground_state": {"method": "r²SCAN", "program": "dft", "energy_above_hull_meV_per_atom": 30, "band_gap_eV": 0.12, "band_gap_with_spin_orbit_eV": 0.07, "magnetic_order": "none"}, "run_times": {"this_property": ["HSE06 single point with band energies, 4 runs (15 atoms): from 78 s (4×4×4 k-mesh, bands at 2 k-points) to 2.0 min (100 k-points, bands at 4 k-points) on 16 vCPUs (Intel Xeon), summing to 6.6 min.", "HSE06 single point, 2 runs (15 atoms): 49 s (4×4×4 k-mesh) and 95 s (100 k-points) on 16 vCPUs (Intel Xeon).", "HSE06+SOC single point with band energies, 2 runs (15 atoms, 4×4×4 k-mesh): 3.7 min (bands at 1 k-point) and 5.4 min (bands at 4 k-points) on 32 vCPUs (Intel Xeon).", "Together these used 7.2 vCPU-hours."]}}